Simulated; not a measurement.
{"formula": "ZrMo2O8", "space_group": "C2/c", "property": "spin–orbit splittings at the band edges", "method": {"name": "r²SCAN with spin–orbit coupling", "program": "dft", "known_error": "In our tests on 11 semiconductors with no atom heavier than tellurium, r²SCAN's split-off energies were typically 5% under the measured ones (in Carrier and Wei, arXiv:cond-mat/0403409), while its gaps are usually too narrow, and its spin splittings have had only one test against measurement (Sakano et al., arXiv:1205.3005)."}, "notes": ["The bands, and so the gap, were made self-consistent with spin–orbit coupling, with no atom moved.", "The crystal has an inversion, which with time reversal keeps every level twofold, so no band's spins are split.", "Coordinates of k are in the reciprocal axes of the conventional cell.", "The remaining notes are on the crystal's structure and ground state.", "In a wide-gap oxide of Ti, V, Nb, Ta, Mo or W, the gap in r²SCAN is typically 0 to 15% below the measured edge of absorption, by our tests."], "structure": {"cell": {"a": 11.483, "b": 7.919, "c": 7.48, "beta": 122.29}, "sites": [["Zr", "4e", 0, 0.0198, 0.25], ["Mo", "8f", 0.2172, 0.2782, 0.7584], ["O", "8f", 0.0939, 0.1134, 0.5805], ["O", "8f", 0.1324, 0.4619, 0.6655], ["O", "8f", 0.1465, 0.2036, 0.2871], ["O", "8f", 0.1536, 0.1646, 0.9384]], "relaxed_in": "r²SCAN", "starting_structure": "a measured one from the Crystallography Open Database"}, "values": {"r²SCAN_gap_without_the_coupling_eV": 3.32, "r²SCAN_gap_with_the_coupling_eV": 3.32, "valence_top_at": "zone-boundary point k = (1, 0, 0)", "conduction_bottom_at": "Γ", "valence_spin_splitting_meV": 0, "valence_spin_splitting_coefficient_α_eV_Å": 0, "conduction_spin_splitting_meV": 0, "conduction_spin_splitting_coefficient_α_eV_Å": 0}, "ground_state": {"method": "r²SCAN", "program": "dft", "energy_above_hull_meV_per_atom": 0, "magnetic_order": "none"}, "notes_on_the_results": {"notes": ["Without the coupling, neither edge is a threefold level that lies clear of the other bands, so no split-off energy is given."]}, "run_times": {"this_property": ["r²SCAN+SOC single point with band energies (22 atoms, 36 k-points, with a search for the band edges): 5.6 min on 16 vCPUs (AMD EPYC)."]}}